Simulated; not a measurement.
{"formula": "ZrSi2", "space_group": "Cmcm", "property": "surface energy and work function", "of": {"face": "(0 0 1)", "termination": "half a plane of ZrSi2, with ZrSi2 at 1.83 Å beneath it as cut"}, "method": {"name": "r²SCAN on a slab", "program": "dft", "known_error": "In our r²SCAN tests, work functions were 0.2 eV too low on average and up to 0.7 (37 faces of 16 crystals), and five elements' mean surface energies within 21% of measurement; compounds' are untested."}, "notes": ["The surface stress is rough: in our test on one face of a metal, it went from 0.8 to 1.9 N/m with the mesh and the thickness.", "The cut leaves half of one plane on each side, and a face that ends in a whole plane can have very different values.", "The cut breaks 21.9 Zr–Si (2.72 to 2.82 Å), 10.9 Si–Si (2.39 to 2.60 Å) and 3.6 Zr–Zr (3.65 Å) bonds per nm², for the two new faces together.", "The slab is bare and stoichiometric. A learned potential (PET-OMat) chose its cut and starting positions, from which r²SCAN relaxed it. A reconstruction may have been missed, and no other thickness was tried."], "structure": {"cell": {"a": 3.684, "b": 14.891, "c": 3.666}, "sites": [["Zr", "4c", 0, 0.106, 0.25], ["Si", "4c", 0, 0.4484, 0.25], ["Si", "4c", 0, 0.7498, 0.25]], "relaxed_in": "r²SCAN", "starting_structure": "a measured one from the Crystallography Open Database", "slab": {"atoms": 48, "thickness_A": 14.7, "surface_cell": {"a": 3.68, "b": 14.89, "gamma": 90.0}}}, "values": {"surface_energy_J_per_m2": 1.58, "work_function_eV": 4.48, "tensile_surface_stress_averaged_over_directions_N_per_m": 1.5, "outer_atoms_move_out_from_slab_middle_A": {"Si": {"least": -0.15, "greatest": 0.12}, "Zr": -0.1}}, "measured": ["Measured on ZrSi2 (Cmcm): work function 3.95 eV."], "ground_state": {"method": "r²SCAN", "program": "dft", "energy_above_hull_meV_per_atom": 0, "magnetic_order": "none"}, "notes_on_the_results": {"notes": ["Another cut of this face gives 1.53 J/m²."]}, "run_times": {"this_property": ["The learned potential PET-OMat, screening and relaxations of candidate slabs, 3 runs (at most 112 atoms): from 27 s (1 face) to 2.1 min (14 faces) on 16 vCPUs, summing to 3.2 min.", "r²SCAN relaxation in a fixed cell, 4 runs (cell with vacuum): from 10 s (12 atoms, 100 k-points, 3 steps) to 2.8 min (30 atoms, 50 k-points, 5 steps) on 16 vCPUs (AMD EPYC), summing to 7.9 min.", "r²SCAN single point, 8 runs: from 6 s (6 atoms, 2,025 k-points) to 93 s (48 atoms, 60 k-points, cell with vacuum) on 16 vCPUs, summing to 3.5 min.", "Together these used 3.9 vCPU-hours.", "These runs were for 4 cuts of its faces together."]}}